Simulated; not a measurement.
{"formula": "Sr2Pd3As3", "space_group": "Immm", "property": "plasma frequency and Fermi velocity", "method": {"name": "r²SCAN", "program": "The DFT code and BoltzTraP2 26.3.1", "known_error": "In our tests on 28 metals, its plasma frequencies missed the measured ones by 13% in the median and were mostly too high, most of all in the magnets Fe and FeSn, at 1.7 and 2.6 times the measured."}, "notes": ["BoltzTraP2 interpolated the bands from 800 irreducible k-points. The sums over the Fermi surface are at 300 K, without spin–orbit coupling. The plasma frequency is Drude's, unscreened. All electrons are taken to have one mean free path λ, which isn't calculated. Correlations that make electrons heavier are left out."], "values": {"plasma_frequency_eV": 3.21, "rms_fermi_velocity_1e5_m_per_s": 5.12, "resistivity_times_mean_free_path_1e-16_ohm_m2": 26.8, "lowest_plasma_frequency_eV": 2.49, "highest_plasma_frequency_eV": 3.67, "resistivity_times_mean_free_path_along_best_axis_1e-16_ohm_m2": 20.8, "resistivity_times_mean_free_path_along_worst_axis_1e-16_ohm_m2": 42.7}, "structure": {"cell": {"a": 4.366, "b": 4.323, "c": 35.828}, "sites": [["Sr", "4i", 0, 0, 0.1768], ["Sr", "4j", 0.5, 0, 0.0711], ["Pd", "2a", 0, 0, 0], ["Pd", "2c", 0.5, 0.5, 0], ["Pd", "4j", 0.5, 0, 0.251], ["Pd", "4j", 0.5, 0, 0.3905], ["As", "4i", 0, 0, 0.2872], ["As", "4i", 0, 0, 0.3585], ["As", "4j", 0.5, 0, 0.4598]], "relaxed_in": "r²SCAN", "starting_structure": "a calculated one, made by putting other elements into a structure from the Materials Project or the Crystallography Open Database and relaxing it with the learned potential PET-OMat"}, "ground_state": {"method": "r²SCAN", "program": "dft", "energy_above_hull_meV_per_atom": 0, "magnetic_order": "none"}, "notes_on_the_results": {"notes": ["The plasma frequency is 3.67 eV along a, 3.36 along b and 2.49 along c, with a root mean square of 3.21. On their own k-mesh, these sums have 0.32 states per eV and atom at the Fermi level.", "The resistivity times λ is 20.8 × 10⁻¹⁶ Ω m² along a, 24.6 along b and 42.7 along c, with a harmonic mean of 26.8."]}, "run_times": {"this_property": ["r²SCAN single point with band energies, 7 runs (16 atoms, 160 k-points): from 19 s (bands at 57 k-points) to 69 s (bands at 800 k-points) on 16 vCPUs (AMD EPYC), summing to 5.4 min.", "BoltzTraP2, band interpolation and Boltzmann transport, 4 runs (16 atoms): from 3 s (7 bands, 57 irreducible k-points) to 6 s (7 bands, 800 irreducible k-points) on 4 vCPUs (Intel Xeon), summing to 17 s.", "Together these used 88 vCPU-minutes."]}}